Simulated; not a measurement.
{"formula": "HfZrTi2P2", "space_group": "I4mm", "property": "optical response and colour of a metal", "method": {"name": "r²SCAN", "program": "dft", "known_error": "In our tests on 21 metals, its reflectance near 633 nm missed the measured one by 4 percentage points in the median, but by 19 to 28 in copper, TiN and AuAl₂, and in an earlier test by 38 in VN."}, "notes": ["The spectrum is that of independent particles, without local fields or spin–orbit coupling. The free electrons' damping isn't calculated, but taken as 0.1 eV. The transitions between bands are smeared by 0.1 eV, and their lifetimes, which would smooth peaks and dips, are left out.", "A reflectance is a flat surface's at normal incidence, and the colour is that of its mirror reflection in daylight. They and ε are means over polarisations. The film is free-standing and has that mean ε, and the sunlight is AM1.5G. The sphere is far smaller than the wavelength, and a value for a range is a mean over photon energy.", "The lowest plasmon is taken as the first energy at which ε₁ rises through zero with an ε₂ under 2, or under 5 if that zero is sharp. The strongest peak of energy loss can lie far higher. Over 8 eV ε₁ often grazes zero, so the plasmon can be many eV wide, and another zero could have counted. Its energy hasn't been tested against measurement."], "values": {"unscreened_plasma_energy_of_free_electrons_eV": 3.71, "least_unscreened_plasma_energy_over_polarisations_eV": 2.12, "polarisation_of_plasmon_and_onset": "across c", "lowest_plasmon_eV": 19.53, "interband_onset_eV": null, "reflectance_percent": {"450 nm": 49, "550 nm": 51, "633 nm": 55, "650 nm": 56}, "permittivity_at_633_nm": {"ε1": -0.82, "ε2": 21}, "interband_ε2": {"0.5 eV": 53, "0.75 eV": 31, "1 eV": 30, "1.25 eV": 30, "1.5 eV": 26, "2 eV": 20, "3 eV": 15, "5 eV": 9.7}, "plasmonic_quality_−ε1/ε2_at_633_nm": 0.04, "colour_CIELAB": {"L*": 77, "a*": 2, "b*": 3, "C*": 3}, "sunlight_absorbed_by_an_opaque_piece_percent": 43, "daylight_through_a_10_nm_film_percent": 24, "width_of_hyperbolic_range_eV": 0.0, "absorption_of_a_small_sphere_in_water_um2_per_um3": {"400 to 700 nm": 15, "700 to 1350 nm": 5.1}, "mean_interband_ε2_from_800_to_2500_nm": 32}, "structure": {"cell": {"a": 3.678, "c": 14.412}, "sites": [["Hf", "2a", 0, 0, 0], ["Zr", "2a", 0, 0, 0.3582], ["Ti", "4b", 0, 0.5, 0.1783], ["P", "2a", 0, 0, 0.5494], ["P", "2a", 0, 0, 0.8077]], "relaxed_in": "r²SCAN", "starting_structure": "a calculated one, made by putting other elements into a structure from the Materials Project or the Crystallography Open Database and relaxing it with the learned potential PET-OMat"}, "ground_state": {"method": "r²SCAN", "program": "dft", "energy_above_hull_meV_per_atom": 9, "magnetic_order": "none"}, "notes_on_the_results": {"notes": ["The free electrons' plasma energy is 3.71 eV (4.3 across c and 2.1 along c). The plasmon is given for light polarised across c, where the crystal conducts best. That polarisation's ε₁ first rises through zero at 1.36 eV, but with an ε₂ of 22 that is too damped to count as a plasmon. The lowest zero that is sharp, or has little loss, is the plasmon at 19.53 eV.", "For light polarised across c, the ε₂ of the transitions between bands is already over 1 at 0.3 eV, the lowest energy that is looked at, so no onset is given. A clear window, in which it stays under 1 just above the plasmon, is looked for only where the plasmon lies under 5 eV.", "At 633 nm, by axis, ε is 0.87 + 20i across c and −4.2 + 23i along c. Depending on the polarisation, it reflects 53% across c and 60% along c, a contrast of 7 points.", "The absorption of a small sphere of it in water has no strong, clear peak between 0.5 and 5 eV, but rises to 43 μm² per μm³ by 5 eV. The sphere's plasmon needs ε₁ near −3.5 and a small ε₂.", "From 1.68 eV to 3.06 eV, ε₁ is negative for one polarisation and positive for another, and that is the widest of several such stretches. But to count as hyperbolic it has to be larger in size than ε₂ in both, and no such range is 0.05 eV wide. Within that stretch it comes nearest at 2.68 eV, where ε is 2.0 + 15i across c and −3.5 + 15i along c."]}, "run_times": {"this_property": ["r²SCAN single point with independent-particle optics (6 atoms, 576 k-points, 50 empty bands): 12 min on 4 vCPUs (AMD EPYC)."]}}